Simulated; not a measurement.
{"formula": "Ag2ZnGeSe4", "space_group": "I-4", "property": "electronic permittivity and Born charges", "method": {"name": "HSE06 perturbation theory, with the ions held, on the structure from r²SCAN", "program": "dft", "known_error": "In our tests of HSE06 on 19 crystals without moments, the electronic permittivity was typically 2% from the measured one, and at worst 35% too low."}, "notes": ["The structure's stability wasn't tested in HSE06.", "The remaining notes are on the crystal's structure and ground state.", "r²SCAN puts Cu's and Ag's filled d levels too high, so such a compound's gap is typically 0.6 to 1.1 eV too narrow, and can close."], "caution": "Some of these results are doubtful; see the notes after them.", "structure": {"cell": {"a": 6.007, "c": 11.011}, "sites": [["Ag", "2a", 0, 0, 0], ["Ag", "2c", 0, 0.5, 0.25], ["Zn", "2b", 0, 0, 0.5], ["Ge", "2d", 0, 0.5, 0.75], ["Se", "8g", 0.2171, 0.2576, 0.6261]], "relaxed_in": "r²SCAN", "starting_structure": "a guess, made by putting other elements into another crystal's structure, and relaxing or resizing it with learned potentials"}, "values": {"electronic_permittivity": null, "refractive_index": null, "principal_refractive_indices": null, "birefringence": null, "reflectance_below_the_gap": null, "electronic_polarisability_Å3_per_formula_unit": null, "electronic_permittivity_tensor": null, "born_charges_e": null}, "ground_state": {"method": "r²SCAN", "program": "dft", "energy_above_hull_meV_per_atom": 0, "magnetic_order": "none"}, "notes_on_the_results": {"notes": ["The numbers that follow are only as calculated, and are too unsure to count as results. The response to a field didn't converge with the k-points of our usual mesh, and no finer one was run.", "Electronic permittivity ε∞, with the ions held: 6.87 in the plane of a and b and 6.71 along c, with a mean of 6.82. Well below the gap and above the vibrations, the mean gives a refractive index of 2.611, and the birefringence is 0.030, with the lower index for a field along c.", "Born charges in e, as means over directions: Ag1 +1.18, Ag2 +1.24 (principal values +0.90, +1.41 and +1.41), Zn +2.20, Ge +2.74, Se −1.84 (principal values −2.56, −1.65 and −1.30).", "Where the gap without exact exchange is narrow or closed, as it is here, HSE06's electronic permittivity can be far off."]}, "run_times": {"this_property": ["HSE06 single point (8 atoms, 36 k-points): 34 s on 16 vCPUs (AMD EPYC).", "HSE06 DFPT permittivity and Born charges with their ground state (8 atoms, 36 k-points): 22 min on 16 vCPUs (Intel Xeon).", "Together these used 6.1 vCPU-hours."]}}